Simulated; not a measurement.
{"formula": "Na2UGeSe4", "space_group": "P2/m", "property": "magnetic ground state among collinear orders", "method": {"name": "r²SCAN+rVV10", "program": "dft", "known_error": "On compounds of Ce, Yb and the actinides in our tests, it told rightly whether a magnet has a net moment or is an antiferromagnet in 29 of 41, and gave moments to 30 of 43 that have no magnetic order. Its competing phases and elements may have used any of our builds. Put on one zero, their energies agreed within 0.13 meV per atom in nine of ten, but about one magnetic run in fifty ended in another state."}, "notes": ["The moments are spins alone, and a site's is that within a sphere whose radius is about 0.4 of its atom's shortest bond.", "A label such as Se1 counts that element's sites, in the structure's order.", "The values with spin–orbit coupling rest on a further run, with no atom moved and the spins started along c. All the others leave it out. A small change in an actinide's spin doesn't show that the coupling matters little.", "A partly filled 5f shell has several states in r²SCAN, and a calculation can end in one that is up to 0.1 eV per atom above the lowest, with another gap and another ranking of the magnetic orders.", "The moments on uranium are the spins alone, without the orbital moment, which opposes the spin and is usually as large or larger. The real moments on uranium, and their order, may be quite different, or they may vanish.", "r²SCAN puts the filled 5f levels of uranium too high and the empty ones too low, so the real gap may be much wider than r²SCAN's."], "caution": "Some of these results are doubtful; see the notes after them.", "structure": {"cell": {"a": 7.139, "b": 4.147, "c": 7.132, "beta": 109}, "sites": [["Na", "1a", 0, 0, 0], ["Na", "1e", 0.5, 0.5, 0], ["U", "1f", 0, 0.5, 0.5], ["Ge", "1g", 0.5, 0, 0.5], ["Se", "2m", 0.2456, 0, 0.7314], ["Se", "2n", 0.2535, 0.5, 0.2745]], "relaxed_in": "r²SCAN+rVV10", "starting_structure": "a calculated one from the Alexandria database"}, "values": {"magnetic_order": "antiferromagnetic", "kind_of_order_is_decided_in_this_method": true, "net_moment_μB_per_formula_unit": 0.0, "site_moments_μB": {"U": [1.99, -1.99], "Se1": [0.04, -0.04], "Se2": [0.05, -0.05]}, "with_spin_orbit": {"sizes_of_spin_moments_μB": {"U": 1.88}}, "without_it_on_the_same_k_points": {"sizes_of_spin_moments_μB": {"U": 1.99}}, "list_of_orders": [{"order": "the ground state's order (spins opposed in none of the U–U pairs at 4.15 Å and half at 7.14 Å)", "energy_meV_per_magnetic_atom": -1.1}, {"order": "spins opposed in none of the U–U pairs at 4.15 Å and all at 7.14 Å", "energy_meV_per_magnetic_atom": -1.1}, {"order": "parallel spins", "energy_meV_per_magnetic_atom": 0}, {"order": "spins opposed in half of the U–U pairs at 4.15 Å and all at 7.14 Å", "energy_meV_per_magnetic_atom": 6.5}, {"order": "spins opposed in all of the U–U pairs at 4.15 Å and half at 7.14 Å", "energy_meV_per_magnetic_atom": 12.9}]}, "ground_state": {"method": "r²SCAN+rVV10", "program": "dft", "energy_above_hull_meV_per_atom": 38}, "notes_on_the_results": {"notes": ["By their coarse meshes of k-points, the list's energies can be several meV off.", "Spins are parallel out to 4.15 Å, and opposed in half of the U–U pairs at 7.14 Å and in half at 8.25 Å. The spins form alternating (100) layers, 6.8 Å apart.", "This is the lowest state found from ten collinear starts. The list's distances and energies, per U, are from rougher runs with fewer k-points, on the structure relaxed from parallel spins. With the full k-points, and relaxed only where that promised a gain, this state lies 1.1 meV per U below parallel spins. Relaxing this order promised next to no gain, so its structure is the one to which the parallel start relaxed. The list leaves out further states, from +13.2 up."]}}